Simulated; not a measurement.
{"formula": "C8H6Cl2HgN4", "space_group": "P2/c", "property": "effective masses", "method": {"name": "r²SCAN+rVV10 without spin–orbit coupling or phonons, as the bare bands' conductivity masses, averaged over each edge's carriers at 300 K", "program": "The DFT code and BoltzTraP2 26.3.1"}, "notes": ["The layers lie in the ab plane.", "A carrier's mass is the harmonic mean over directions.", "The distance to the next band is the least at one k-point, among the states within 0.1 eV of the edge.", "Spin–orbit coupling on its heavy atoms can change the masses markedly.", "Coordinates of k are in the reciprocal axes of the conventional cell.", "The remaining notes are on the crystal's structure and ground state.", "The gap in r²SCAN+rVV10 is typically 20 to 30% too narrow, by our tests."], "caution": "Some of these results are doubtful; see the notes after them.", "structure": {"cell": {"a": 10.122, "b": 3.717, "c": 12.96, "beta": 90.19}, "sites": [["Hg", "2e", 0, 0.1091, 0.25], ["C", "4g", 0.241, 0.1007, 0.5801], ["C", "4g", 0.3197, 0.0244, 0.242], ["C", "4g", 0.4446, 0.0948, 0.7136], ["C", "4g", 0.4577, 0.2165, 0.6121], ["N", "4g", 0.2193, 0.0212, 0.1753], ["N", "4g", 0.357, 0.2194, 0.5455], ["H", "4g", 0.1576, 0.1058, 0.5275], ["H", "4g", 0.2993, 0.1266, 0.319], ["H", "4g", 0.4484, 0.3206, 0.9158], ["Cl", "4g", 0.0911, 0.4077, 0.8785]], "relaxed_in": "r²SCAN+rVV10", "starting_structure": "a measured one from the Crystallography Open Database"}, "values": {"electron_mass_mₑ": 4.0, "electron_masses_by_direction_mₑ": {"along b": 2.0, "at 5° from c": 5.0, "at 5° from the normal to the bc plane": 17}, "electron_mass_within_layers_mₑ": 3.6, "electron_density_of_states_mass_mₑ": 4.1, "effective_density_of_conduction_states_at_300_K_per_cm3": 2.1e+20, "conduction_bottom_at": "zone-boundary point k = (0.5, 0.5, 0)", "distance_to_the_next_conduction_band_eV": 0.0, "hole_mass_mₑ": 2.2, "hole_masses_by_direction_mₑ": {"along b": 0.79, "at 19° from a": 12, "at 19° from the normal to the ab plane": 30}, "hole_mass_within_layers_mₑ": 1.5, "hole_density_of_states_mass_mₑ": 6.5, "effective_density_of_valence_states_at_300_K_per_cm3": 4.2e+20, "valence_top_at": "Γ", "distance_to_the_next_valence_band_eV": 0.0}, "ground_state": {"method": "r²SCAN+rVV10", "program": "dft", "energy_above_hull_meV_per_atom": 270, "magnetic_order": "none"}, "notes_on_the_results": {"notes": ["HSE06 puts the valence top at zone-boundary point k = (0.5, 0, 0), so the holes' masses may differ from these.", "The remaining notes are on the crystal's structure and ground state.", "The crystal's relaxation began in space group P-1 with 42 atoms in the primitive cell, and ended within 0.03 Å of the higher symmetry of space group P2/c."], "on_the_method": {"known_error": "We have no test on bands as narrow as its electrons', whose masses depend strongly on the functional, and whose real carriers often hop as small polarons, while in our tests the holes' masses of nine semiconductors were 13% off HSE06's."}}, "run_times": {"this_property": ["r²SCAN+rVV10 single point with band energies, 6 runs (42 atoms, 20 k-points): from 8 s (bands at 1 k-point) to 43 s (bands at 293 k-points) on 16 vCPUs (AMD EPYC), summing to 3.0 min.", "BoltzTraP2, band interpolation and Boltzmann transport (42 atoms, 10 bands, 584 irreducible k-points): 8 s on 4 vCPUs (AMD EPYC).", "Together these used 48 vCPU-minutes."]}}